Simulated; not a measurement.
{"formula": "PbTe", "space_group": "Fm-3m", "property": "self-trapping of a carrier as a small polaron", "of": {"carrier": "hole"}, "method": {"name": "r²SCAN+rVV10 supercell at one k-point, searched from several distortions in PBEsol, with the carrier's self-interaction avoided by taking its energy from an orbital of the distorted, neutral cell and its forces from a run with a twentieth of it", "program": "VASP 6.6.1, with our DFT code for the permittivities", "known_error": "In 34 cases in oxides and halides, of which only three were free holes, it agreed with measurement on whether a carrier traps itself."}, "notes": ["A starting distortion around a single atom was calculated for Te and Pb.", "The values leave out spin–orbit coupling.", "The remaining notes are on the crystal's structure and ground state.", "The ground state's two gaps alone don't show whether spin–orbit coupling has inverted the bands.", "Without spin–orbit coupling, the gap in r²SCAN+rVV10 of a compound of Pb, Bi or Po can be far wider than the real one, as it is in PbTe and Bi₂Te₃.", "With spin–orbit coupling a gap in r²SCAN+rVV10 is usually too narrow, unless the bands are inverted, so it needn't be nearer the real one than the gap without."], "caution": "The crystal's structure or ground state is in some doubt; see the notes after the results.", "structure": {"cell": {"a": 6.491}, "sites": [["Pb", "4a", 0, 0, 0], ["Te", "4b", 0.5, 0.5, 0.5]], "relaxed_in": "r²SCAN+rVV10", "starting_structure": "a calculated one from the Materials Project"}, "values": {"trapping_energy_eV": 0.0}, "ground_state": {"method": "r²SCAN+rVV10", "program": "our DFT code", "energy_above_hull_meV_per_atom": 0, "magnetic_order": "none"}, "notes_on_the_results": {"notes": ["The supercell has 54 atoms, and its images lie 13.8 Å apart. In that cell, at one mean-value k-point, away from Γ, VASP relaxed three starting distortions with PBEsol, in which none bound the hole, and then the likeliest of them with r²SCAN+rVV10. In r²SCAN+rVV10, at that k-point, the undistorted cell's highest filled orbital is 59% on Te and 41% on Pb, counting only what lies within spheres about the atoms.", "No self-trapped hole was found. From the likeliest starting structure it spread too far to count as localised in both functionals, even when the forces that it exerts on the atoms were artificially increased. So the trapping energy is given as 0. A large polaron, wider than the cell, isn't ruled out.", "The remaining notes are on the crystal's structure and ground state.", "The crystal's relaxation moved far from the starting structure.", "The crystal's relaxation began in space group Pnma with 8 atoms in the primitive cell, and ended within 0.03 Å of the higher symmetry of space group Fm-3m."]}, "run_times": {"this_property": ["Our DFT code, r²SCAN single point, 2 runs (2 atoms): 3 s (8×8×8 k-mesh) and 6 s (5×5×5 k-mesh) on 4 vCPUs (Intel Xeon).", "Our DFT code, r²SCAN single point with band energies, 2 runs (2 atoms, 5×5×5 k-mesh): 3 s (bands at 47 k-points) and 6 s (bands at 13 k-points) on 4 vCPUs (Intel Xeon).", "Our DFT code, r²SCAN DFPT Γ-point phonons, permittivity and Born charges with their ground state (2 atoms, 7×7×7 k-mesh, 11×11×11 k-mesh for the density and further k-points of its own for the field's response): 46 s on 4 vCPUs (AMD EPYC).", "Our DFT code, r²SCAN DFPT Γ-point phonons with their ground state (2 atoms, 11×11×11 k-mesh): 12 s on 4 vCPUs (AMD EPYC)."]}}